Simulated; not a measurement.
{"formula": "AgTaWO6", "space_group": "R3", "property": "elastic stiffness", "method": {"name": "r²SCAN, from the stresses under strains of about 1% with the atoms relaxed, at 0 K", "program": "dft", "known_error": "In our tests of r²SCAN on semiconductors and insulators without moments, the bulk modulus was typically 6% from the measured one (167 crystals), and the shear modulus 4%, mostly too high (57)."}, "notes": ["The constants are the independent ones, in Voigt's notation, with x along a and y in the plane of a and b.", "The first three moduli are a polycrystal's, as Hill's means of Reuss's and Voigt's bounds, and they give the sound speeds and the Debye temperature. The hydrostatic bulk modulus is a single crystal's, in the limit of zero pressure. The minimum conductivity is Cahill's estimate of what vibrations alone would carry in the same solid fully disordered, at high temperature, and isn't the crystal's.", "An elastically stable crystal can still have unstable vibrations.", "The values leave out spin–orbit coupling.", "The remaining notes are on the crystal's structure and ground state.", "r²SCAN puts Cu's and Ag's filled d levels too high, so such a compound's gap is typically 0.8 to 1.5 eV too narrow, and can close.", "With spin–orbit coupling a gap in r²SCAN is usually too narrow, so it needn't be nearer the real one than the gap without."], "caution": "Some of these results are doubtful; see the notes after them.", "structure": {"cell": {"a": 5.444, "c": 13.562}, "sites": [["Ag", "3a", 0, 0, 0], ["Ta", "3a", 0, 0, 0.2574], ["W", "3a", 0, 0, 0.7561], ["O", "9b", 0.0035, 0.462, 0.4923], ["O", "9b", 0.1174, 0.777, 0.329]], "relaxed_in": "r²SCAN", "starting_structure": "a calculated one, made by putting other elements into a structure from the Materials Project or the Crystallography Open Database and relaxing it with the learned potential PET-OMat"}, "values": {"bulk_modulus_GPa": 140, "shear_modulus_GPa": 26.6, "young_modulus_GPa": 75.2, "poisson_ratio": 0.41, "elastically_stable": true, "elastic_constants_GPa": {"C11": 204, "C12": 110, "C13": 99.6, "C33": 234, "C44": 21.1, "C14": 22.6, "C15": 10.0}, "density_g_per_cm3": 8.14, "hydrostatic_bulk_modulus_GPa": 140, "bulk_modulus_bounds_GPa": [140, 140], "shear_modulus_bounds_GPa": [13.3, 40.0], "universal_anisotropy_index": 10.0, "bulk_over_shear_modulus": 5.25, "young_moduli_along_x_y_z_GPa": [61.8, 61.8, 171], "linear_compressibilities_along_x_y_z_per_TPa": [2.5, 2.5, 2.14], "longitudinal_sound_speed_km_per_s": 4.64, "transverse_sound_speed_km_per_s": 1.81, "mean_sound_speed_km_per_s": 2.05, "debye_temperature_K": 260, "minimum_lattice_thermal_conductivity_W_per_m_K": 0.84}, "ground_state": {"method": "r²SCAN", "program": "dft", "energy_above_hull_meV_per_atom": 26, "magnetic_order": "none"}, "notes_on_the_results": {"notes": ["The crystal is so anisotropic that its polycrystal's shear modulus, and what follows from that, is only a rough guide."]}, "run_times": {"this_property": ["r²SCAN relaxation in a fixed cell for the elastic constants, 5 runs (9 atoms, 162 k-points): from 17 s (2 steps) to 3.9 min (7 steps) on 4 vCPUs, summing to 8.9 min."]}}